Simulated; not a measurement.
{"title": "Selective deposition: binding and first reactions of Mo(CO)₆ [hexacarbonylmolybdenum] on hydroxylated rutile SnO₂(110), with 4.7 terminal OH and 4.7 bridging OH per nm²", "notation": "A star marks what is bound to the surface. CO is carbonyl.", "series": [{"series": "Selective deposition: Mo(CO)₆ [hexacarbonylmolybdenum] on each surface", "what_changes": "the surface"}, {"series": "Selective deposition: each precursor on hydroxylated rutile SnO₂(110), with 4.7 terminal OH and 4.7 bridging OH per nm²", "what_changes": "the precursor"}], "method": {"slab": "The slab was cut from the bulk crystal, with 4 trilayers, of which the lowest 2 are held. Water was split on it, at places that were sought with the learned potential PET-MAD and ranked in r²SCAN+rVV10. Its back has the same ending, which is held too. For this record DFT relaxed all but the 90 held atoms of the slab's 180 (Sn₄₈H₂₄O₁₀₈), in a periodic cell of 11.71 by 11.71 Å at 70° (1.29 nm²) that is 35 Å high.", "dft": "Plane-wave PAW DFT, with a cutoff of 540 eV (around which the plane waves fade out), the Γ point alone, Gaussian smearing of 0.01 eV and a dipole correction. Each gas is one molecule in a box, at the same cutoff. Structures were converged on r²SCAN+rVV10's own forces, to 0.03 eV/Å unless a doubt says otherwise, by our optimiser, in which a learned potential only chooses the next point. Each energy is then a single point with a search for lower electronic states, magnetic ones included. The values in HSE06-D3(BJ), optB88-vdW, rev-vdW-DF2 and ωB97M-V are such single points on r²SCAN+rVV10's structures, and not those methods' own minima or saddles. ωB97M-V was run only where r²SCAN+rVV10 gives the slab a gap of over 1.2 eV in all the states concerned.", "search_for_poses": "Poses of the whole molecule were proposed by the learned potential PET-MAD-S 1.6.0 and another learned potential, from 240 starts and by brief heating. DFT relaxed 6 of the lowest. The bound state is the lowest that stayed whole, of those and of the reactions' own starts, and a lower one may exist.", "search_for_reactions": "The sorts of reaction were chosen by rule, from the molecule's groups and the face's sites. Each was searched with the potential PET-MAD (PET-MAD-S 1.6, learned from r²SCAN without spin), with D3(BJ) added, from many docked starts at a few sites of each kind and from the lowest poses, by climbing from half-made bonds and by driving them. A second search with a learned potential proposed further paths. DFT followed the likeliest paths of the likeliest sorts, going by their tops and by how firmly their products are held. A product is its own path's, and a lower one may lie at another site. A saddle has a negative curvature in DFT, and was followed down on both sides. No barrier was searched for between the gas, the bound state and a path's own start. A lower path, or another reaction altogether, may exist.", "warnings": "The optimiser's points go through the program's interface for dynamics, which can warn of a trajectory's energy whenever the search jumps to an unrelated structure. A real change of electronic state at a given structure shows against its single point, and is then listed as a doubt.", "states": "All of these are r²SCAN+rVV10's, unless a key names another method. An atom's number is its place in the cell, and a bonded neighbour is any atom within about 1.3 times the sum of the covalent radii, which at a saddle can be a mere contact. Energies count from the surface before the step, with any arriving gas far away. An imaginary wavenumber is from DFT's curvature along a direction that the optimiser's model gave, so its size is a lower limit. A slab's gap and edges are those of the whole thin slab at its k-points, surface states and underside included, so they aren't the material's own. Where a molecule has no bound empty level, its LUMO is a state of its box. The dipole is the whole cell's, and is positive where its positive end is on top. Lists of vibrations hold the other atoms still, and so can give a smaller imaginary one. Positions are those of the molecule and the atoms that hold it, with the vacuum along +z."}, "known_errors": ["This method's transition states missed our check against measurements: r²SCAN+rVV10 put 18 of 19, mostly of small molecules on silicon and metals, lower against the gas than experiments do, and was off by 0.38 eV on average (76% of their mean size, or 3.7 decades in a rate at 250 °C), and rev-vdW-DF2 by 0.30 eV (59%). A second check judged r²SCAN+rVV10's mean errors by pass marks that we fixed beforehand. Its measurements are mostly of small molecules, and its desorptions mostly of weakly bound ones, near 200 K. The 55 free-energy barriers to desorption from metals were 22% off, mostly too high, which passes, but is no better than guessing one value for all (rev-vdW-DF2 was 30% off, mostly too low, and misses). Without Au and Ag r²SCAN+rVV10's error is 32%, which would miss. The 31 on bare oxides and graphite were 18% off, which passes (rev-vdW-DF2 was 29% off, and misses). The 20 prefactors of desorption were 1.5 decades off, mostly too high, which only just passes, but is no better than guessing one value for all. The 16 free-energy barriers to a first reaction on metals were 26% off, mostly too low, which misses (rev-vdW-DF2 was 26% off, mostly too low, and misses). The 14 free-energy barriers to a layer's decomposition on metals were 51% off, mostly too high, which misses, and is no better than guessing one value for all (rev-vdW-DF2 was 50% off, and misses). The worst was four times too high, in a perfect layer that left its fragments no free site, and 3 more layers gave no value. The 10 chances that a precursor reacts at a collision were 4.2 decades off, too high in 8, which misses, and is no better than guessing one value for all (rev-vdW-DF2 was 4.0 decades off, too high in 8, and misses). About half of those references are our estimates from the dose that saturates a face, whereas the calculation is for its best site. The 12 chances that H₂ or CH₄ reacts at a collision with a metal were 1.6 decades off, too high in 12, which passes (rev-vdW-DF2 was 1.0 decades off, too high in 10, and passes). The 43 full layers' densities were 27% off, which misses. On metals the outcome was right for 42 of 43 molecules that react on heating, and 18 of 27 that leave whole, which misses. Another 5 of its slowest cases hadn't ended. No rate was checked for a precursor of Mo, Ru or Hf, on a native oxide, or for any precursor on a layer.", "In r²SCAN+rVV10, 39 bound states moved by 0.02 eV on average (1% of the binding), and by 0.2 eV at most. The tops of 34 fastest reactions moved by 0.11 eV (11% of the barrier): four were lower by 0.1 to 0.5 eV, and three were higher, the worst by 0.8 and 1.2 eV. Once a slower reaction's top fell by 0.5 eV, which made it the fastest. Both searches share their potentials and their rules for sites, so they can miss the same path.", "Outside the rates, energies are electronic ones, extrapolated to no smearing, with no zero-point, thermal or entropy terms and no spin–orbit coupling. They hold for this slab and coverage, and the slab's size wasn't varied for this case.", "The face is one ideal slab, without steps, defects or impurities other than any that its description names, and it carries one such molecule in each cell.", "These are calculated steps on ideal slabs, and no forecast of whether or where a film grows, even where the methods agree. A rule that we built on such steps called 22 of 50 published cases of selective deposition rightly (44%), where always saying “no selectivity” gets 25."], "doubts": ["Binding on this face changes with the number of layers. On the bare slab, split water is bound about 0.1 eV (6%) more weakly than with five or six."], "binding": {"value": {"quantity": "adsorption energy, which is negative where it binds. With its sign turned it's the barrier to desorption, if none lies in the way of adsorption", "eV": {"r²SCAN+rVV10": -0.45, "HSE06-D3(BJ)": -0.52, "optB88-vdW": -0.51, "rev-vdW-DF2": -0.32, "ωB97M-V": -0.46}, "agreement": "The slab's 5 methods with dispersion agree on the sign, and span 0.20 eV, or 44% of r²SCAN+rVV10's value."}, "relaxed_poses_above_the_lowest_in_r²SCAN+rVV10_eV": "0.00, 0.00, 0.00, 0.01, 0.71 (it reacted), 0.81 (it reacted). These are the relaxations' own energies, before any search for a lower magnetic state.", "held_by": "2 hydrogen bonds between its O and the face's H", "shortest_distances_Å": {"its O to the face's H": 2.28}, "states": {"the surface alone": {"bonded_neighbours_Å": {"H175": "O174 0.97", "H178": "O170 0.97"}, "bader_charges_e": {"H175": 0.59, "H178": 0.59}, "gap_eV": {"r²SCAN+rVV10": 2.29, "HSE06-D3(BJ)": 3.39}, "band_edges_from_the_vacuum_eV": {"r²SCAN+rVV10": {"highest_filled": -7.49, "lowest_empty": -5.2}, "HSE06-D3(BJ)": {"highest_filled": -8.39, "lowest_empty": -5.0}}, "dipole_e_Å": -0.01}, "the free molecule": {"bonded_neighbours_Å": {"Mo181": "C190 2.05, C182 2.05, C188 2.05, C186 2.05, C184 2.05, C192 2.05", "O183": "C182 1.14", "O189": "C188 1.14"}, "bader_charges_e": {"Mo181": 1.45, "O183": -1.18, "O189": -1.18}, "homo_lumo_gap_eV": {"r²SCAN+rVV10": 3.91, "HSE06-D3(BJ)": 4.64}}, "the bound molecule": {"bonded_neighbours_Å": {"H175": "O174 0.97", "H178": "O170 0.97", "Mo181": "C192 2.05, C184 2.05, C188 2.05, C190 2.05, C186 2.05, C182 2.06", "O183": "C182 1.14", "O189": "C188 1.14"}, "bader_charges_e": {"H175": 0.6, "H178": 0.6, "Mo181": 1.45, "O183": -1.19, "O189": -1.18, "sum over the atoms from the gas": -0.01}, "gap_eV": {"r²SCAN+rVV10": 1.41, "HSE06-D3(BJ)": 1.93}, "dipole_e_Å": 0.02}}, "vibrations": {"method": "r²SCAN+rVV10, harmonic, with imaginary wavenumbers written as negative", "moving_atoms": "C6MoO6", "zero_point_energy_less_the_reactants_eV": 0.01, "wavenumbers_per_cm": [2163, 2066, 2065, 2052, 2034, 2030, 621, 617, 617, 528, 527, 525, 485, 484, 483, 424, 410, 408, 393, 391, 389, 342, 340, 338, 99, 90, 86, 85, 82, 77, 65, 61, 60, 37, 30, 26, 23, 17, 12]}, "positions_Å": "O170 9.53 3.32 20.45; O174 5.67 8.83 20.45; H175 5.25 8.12 20.95; H178 9.11 2.63 20.97; Mo181 5.77 3.90 24.19; C182 5.79 5.30 22.69; O183 5.78 6.12 21.90; C184 4.60 2.63 23.08; O185 3.94 1.91 22.49; C186 4.08 4.79 24.94; O187 3.14 5.28 25.36; C188 7.47 2.98 23.49; O189 8.42 2.45 23.13; C190 6.94 5.14 25.33; O191 7.59 5.83 25.96; C192 5.72 2.55 25.74; O193 5.70 1.81 26.61"}, "reactions": [{"sort": "loss of its CO to the gas", "equation": "Mo(CO)₆ → Mo(CO)₅* + CO", "reacting_bonds": {"where_the_path's_search_began": "at an OH bonded to one Sn", "bonds_to_form": ["Mo181–O174"], "bonds_to_break": ["Mo181–C184"]}, "outcome": "One saddle was found on the path.", "values": [{"quantity": "barrier, from the bound molecule to the highest saddle", "eV": {"r²SCAN+rVV10": 1.24, "HSE06-D3(BJ)": 1.3, "optB88-vdW": 1.16, "rev-vdW-DF2": 1.23}, "agreement": "The slab's 4 methods with dispersion span 0.14 eV, or 11% of r²SCAN+rVV10's value."}, {"quantity": "energy of the highest saddle, from the reactants apart", "eV": {"r²SCAN+rVV10": 0.79, "HSE06-D3(BJ)": 0.79, "optB88-vdW": 0.65, "rev-vdW-DF2": 0.91}, "agreement": "The slab's 4 methods with dispersion agree on the sign, and span 0.26 eV, or 33% of r²SCAN+rVV10's value."}, {"quantity": "reaction energy with all the products on the surface, from the reactants apart", "eV": {"r²SCAN+rVV10": 0.49, "HSE06-D3(BJ)": 0.39, "optB88-vdW": 0.38, "rev-vdW-DF2": 0.68}, "agreement": "The slab's 4 methods with dispersion agree on the sign, and span 0.30 eV, or 61% of r²SCAN+rVV10's value."}, {"quantity": "reaction energy with the by-product in the gas, from the reactants apart", "eV": {"r²SCAN+rVV10": 0.46, "HSE06-D3(BJ)": 0.33, "optB88-vdW": 0.34, "rev-vdW-DF2": 0.57}, "agreement": "The slab's 4 methods with dispersion agree on the sign, and span 0.24 eV, or 52% of r²SCAN+rVV10's value."}], "states": [{"state": "the path's start", "is": "a minimum", "energy_eV": -0.39, "lengths_Å": {"Mo181–O174": 4.11, "Mo181–C184": 2.06}, "bonded_neighbours_Å": {"O174": "H175 0.97, Sn144 2.02", "Mo181": "C190 2.05, C188 2.05, C192 2.05, C186 2.06, C182 2.06, C184 2.06", "C184": "O185 1.14, Mo181 2.06"}, "bader_charges_e": {"O174": -1.24, "Mo181": 1.45, "C184": 0.93, "sum over the atoms from the gas": -0.01}, "gap_eV": {"r²SCAN+rVV10": 1.28, "HSE06-D3(BJ)": 1.81}, "dipole_e_Å": -0.05}, {"state": "the saddle", "is": "a saddle", "energy_eV": 0.79, "lengths_Å": {"Mo181–O174": 2.65, "Mo181–C184": 2.74}, "angles_deg": {"C184–Mo181–O174": 65}, "imaginary_wavenumber_per_cm": 117, "bonded_neighbours_Å": {"O174": "H175 0.98, Sn144 2.06", "Mo181": "C190 1.94, C188 2.04, C182 2.05, C192 2.06, C186 2.06", "C184": "O185 1.13"}, "bader_charges_e": {"O174": -1.26, "Mo181": 1.47, "C184": 1.11}, "gap_eV": {"r²SCAN+rVV10": 0.34, "HSE06-D3(BJ)": 0.59}, "dipole_e_Å": -0.39}, {"state": "the path's end", "is": "a minimum", "energy_eV": 0.49, "lengths_Å": {"Mo181–O174": 2.42, "Mo181–C184": 3.84}, "bonded_neighbours_Å": {"O174": "H175 0.98, Sn144 2.08, Mo181 2.42", "Mo181": "C190 1.95, C188 2.04, C182 2.04, C186 2.05, C192 2.06, O174 2.42", "C184": "O185 1.13"}, "bader_charges_e": {"O174": -1.28, "Mo181": 1.45, "C184": 1.2}, "gap_eV": {"r²SCAN+rVV10": 0.2, "HSE06-D3(BJ)": 0.56}, "dipole_e_Å": -0.62}, {"state": "the surface after the step", "is": "a minimum", "lengths_Å": {"Mo181–O174": 2.31}, "bonded_neighbours_Å": {"O174": "H175 0.98, Sn144 2.06, Mo181 2.31", "Mo181": "C190 1.96, C188 2.04, C182 2.05, C192 2.05, C186 2.05, O174 2.31"}, "bader_charges_e": {"O174": -1.28, "Mo181": 1.47}, "gap_eV": {"r²SCAN+rVV10": 0.12, "HSE06-D3(BJ)": 0.45}, "band_edges_from_the_vacuum_eV": {"r²SCAN+rVV10": {"highest_filled": -6.2, "lowest_empty": -6.08}, "HSE06-D3(BJ)": {"highest_filled": -6.52, "lowest_empty": -6.07}}, "dipole_e_Å": -0.62}, {"state": "the leaving gas", "is": "a molecule of CO", "bonded_neighbours_Å": {"C184": "O185 1.13"}, "bader_charges_e": {"C184": 1.21}, "homo_lumo_gap_eV": {"r²SCAN+rVV10": 7.82, "HSE06-D3(BJ)": 9.19}}], "vibrations_at_its_top": {"method": "r²SCAN+rVV10, harmonic, with imaginary wavenumbers written as negative", "moving_atoms": "C6MoO6", "zero_point_energy_less_the_reactants_eV": -0.03, "wavenumbers_per_cm": [2125, 2097, 2048, 2023, 2005, 2002, 633, 610, 602, 566, 546, 530, 496, 478, 419, 410, 402, 384, 372, 367, 339, 297, 168, 113, 103, 98, 88, 87, 78, 75, 70, 64, 55, 53, 43, 26, 20, 10, -114]}, "positions_Å": {"the saddle": "Sn144 5.90 8.30 18.52; O174 5.50 8.63 20.51; H175 4.78 7.99 20.70; Mo181 5.73 9.04 23.12; C182 5.95 11.05 22.79; O183 6.04 12.19 22.69; C184 7.90 7.88 21.93; O185 8.61 7.05 22.22; C186 3.73 9.24 22.65; O187 2.60 9.41 22.64; C188 7.44 9.10 24.23; O189 8.29 9.19 24.99; C190 5.01 9.42 24.88; O191 4.58 9.64 25.93; C192 5.44 7.03 23.44; O193 5.25 5.93 23.64", "the surface after the step": "Sn144 5.91 8.29 18.50; O174 5.44 8.57 20.49; H175 4.65 7.99 20.61; Mo181 6.23 8.31 22.65; C182 6.36 10.34 22.87; O183 6.43 11.47 23.05; C186 4.27 8.37 23.26; O187 3.21 8.37 23.69; C188 8.23 8.07 22.37; O189 9.36 7.87 22.38; C190 6.68 8.12 24.55; O191 6.94 8.00 25.66; C192 6.08 6.27 22.47; O193 6.03 5.13 22.42"}}], "rates": {"about": "Rates are by transition-state theory, from each named method's energies on r²SCAN+rVV10's structures, with a value for each temperature. The spread is the range of the methods' logarithms. rev-vdW-DF2 and optB88-vdW are close kin, so their agreement shows little. Gases are ideal, with their translation, rigid rotation, symmetry number and spin. Calculated vibrations are r²SCAN+rVV10's harmonic ones, of the whole molecule and of the surface's light atoms that it engages. A small imaginary one counts as real, and any under 50 cm⁻¹ is raised to that. Every site is taken to cover 0.2 nm², to match the calculated one, to ignore its neighbours and to trap each molecule that strikes it while it's empty. Desorption follows from that by detailed balance. “At once” marks a constant over kT/h, about 10¹³ s⁻¹, where this theory fails and no spread is given. A reaction's rate is how fast an unreacted site is converted for good, if that were its only reaction. A product can fall back until its by-product leaves, or until a further step uses it up, which is assumed to take a second. Only the time that a site spends unreacted is counted, so a rate can exceed that step's. The rate includes the wait for a molecule, so it can't exceed the collisions, and methods that all reach that limit may still differ on the barrier. Tunnelling, other conformers and a weakly bound molecule's free gliding are left out, so the spread isn't the whole error. These are single steps on an ideal face, and not rates of growth.", "celsius": [150, 250, 350, 450], "gas_pressure_Pa": 10, "log10_collisions_with_a_site_per_second": [4.2, 4.2, 4.1, 4.1], "the_whole_molecule": {"vibrations": "calculated", "entropy_of_adsorption_J_per_mol_K_at_250_C_and_1_bar": -166, "desorption": {"log10_rate_constant_per_second": {"r²SCAN+rVV10": [12.6, "at once", "at once", "at once"], "rev-vdW-DF2": ["at once", "at once", "at once", "at once"], "optB88-vdW": [11.9, 12.8, "at once", "at once"], "HSE06-D3(BJ)": [11.8, 12.7, "at once", "at once"], "ωB97M-V": [12.4, "at once", "at once", "at once"]}}, "log10_share_of_sites_taken_if_it_did_not_react": {"r²SCAN+rVV10": [-8.4, -9.2, -9.8, -10.1], "rev-vdW-DF2": [-9.9, -10.4, -10.8, -11.0], "optB88-vdW": [-7.7, -8.7, -9.3, -9.7], "HSE06-D3(BJ)": [-7.6, -8.6, -9.2, -9.7], "ωB97M-V": [-8.2, -9.1, -9.7, -10.1], "spread": [2.3, 1.8, 1.6, 1.3]}}, "reactions": [{"equation": "Mo(CO)₆ → Mo(CO)₅* + CO", "vibrations": "calculated", "over_its_transition_state_from_the_bound_molecule": {"log10_prefactor_per_second_at_250_C": 13.1, "arrhenius_activation_energy_eV_at_250_C": {"r²SCAN+rVV10": 1.23, "rev-vdW-DF2": 1.22, "optB88-vdW": 1.14, "HSE06-D3(BJ)": 1.29}, "log10_rate_constant_per_second": {"r²SCAN+rVV10": [-1.5, 1.3, 3.2, 4.5], "rev-vdW-DF2": [-1.4, 1.3, 3.2, 4.6], "optB88-vdW": [-0.5, 2.1, 3.8, 5.1], "HSE06-D3(BJ)": [-2.3, 0.7, 2.7, 4.1], "spread": [1.8, 1.4, 1.1, 1.0]}}, "log10_reverse_rate_constant_per_second": {"r²SCAN+rVV10": [8.6, 9.3, 9.7, 10.1], "rev-vdW-DF2": [9.4, 9.9, 10.3, 10.5], "optB88-vdW": [9.0, 9.6, 10.0, 10.3], "HSE06-D3(BJ)": [7.4, 8.3, 8.9, 9.4], "spread": [2.0, 1.6, 1.4, 1.1]}, "log10_chance_that_a_colliding_molecule_reacts_before_it_leaves": {"r²SCAN+rVV10": [-14.1, -12.1, -10.7, -9.7], "rev-vdW-DF2": [-15.5, -13.3, -11.7, -10.5], "optB88-vdW": [-12.4, -10.7, -9.6, -8.7], "HSE06-D3(BJ)": [-14.0, -12.1, -10.7, -9.6], "spread": [3.1, 2.6, 2.1, 1.8]}, "log10_rate_per_site_per_second": {"r²SCAN+rVV10": [-9.9, -8.0, -6.6, -5.6], "rev-vdW-DF2": [-11.3, -9.1, -7.6, -6.4], "optB88-vdW": [-8.2, -6.6, -5.5, -4.6], "HSE06-D3(BJ)": [-9.8, -7.9, -6.6, -5.6], "spread": [3.1, 2.5, 2.1, 1.8]}}]}, "run_times": ["placing of the adsorbate's starts, by geometry alone: 4 s on 4 vCPUs (Intel Xeon).", "relaxations with a learned potential, and not DFT, 2 runs (193 atoms): 3 to 77 s each on one shared H100.", "anneals by molecular dynamics, and relaxations with a learned potential, and not DFT, 2 runs (191 to 193 atoms): 43 to 75 s each on one shared H100.", "search for poses with the learned potential PET-MAD-S 1.6.0 and D3 (193 atoms): 2,591 s on 16 vCPUs (AMD EPYC).", "r²SCAN+rVV10 relaxation, with the learned potential PET-MAD choosing the steps, 10 runs (180 to 193 atoms): 134 to 557 s each on 16 vCPUs (AMD EPYC, Intel Xeon).", "r²SCAN+rVV10 single point, with a search for lower electronic states, 8 runs (180 to 193 atoms): 95 to 469 s each on 16 vCPUs (AMD EPYC, Intel Xeon).", "r²SCAN+rVV10 relaxation of a molecule in the DFT code, with the learned potential PET-MAD choosing the steps, 2 runs (2 to 13 atoms): 30 to 85 s each on 8 vCPUs (AMD EPYC, Intel Xeon).", "r²SCAN+rVV10 single point of a molecule in the DFT code, with a search for lower electronic states, 2 runs (2 to 13 atoms): 21 to 46 s each on 8 vCPUs (AMD EPYC, Intel Xeon).", "search for the step's paths with the learned potential PET-MAD and D3(BJ) (193 atoms): 6,830 s on 16 vCPUs (AMD EPYC).", "first guesses at the step's saddles with the learned potential PET-MAD and D3(BJ) (193 atoms): 734 s on 16 vCPUs (AMD EPYC).", "searches for saddles and their ends with a learned potential, and not DFT, 3 runs (193 atoms): 58 to 591 s each on one shared H100.", "turning groups about their bonds, with no energies: 5 s on 4 vCPUs (AMD EPYC).", "checks of the proposed structures with the learned potential PET-MAD and D3(BJ) (193 atoms): 491 s on 8 vCPUs (AMD EPYC).", "r²SCAN+rVV10 search for saddles and their ends in the DFT code, with the learned potential PET-MAD choosing the steps (193 atoms): 3,087 s on 32 vCPUs (AMD EPYC).", "rev-vdW-DF2 single point of a molecule in the DFT code, with a search for lower electronic states, 2 runs (2 to 13 atoms): 16 to 25 s each on 8 vCPUs (AMD EPYC, Intel Xeon).", "optB88-vdW single point of a molecule in the DFT code, with a search for lower electronic states, 2 runs (2 to 13 atoms): 16 to 25 s each on 8 vCPUs (AMD EPYC, Intel Xeon).", "HSE06-D3(BJ) single point of a molecule in the DFT code, with a search for lower electronic states (13 atoms): 9 s on one H200.", "HSE06-D3(BJ) single point of a molecule in the DFT code, with a search for lower electronic states (2 atoms): 15 s on 8 vCPUs (Intel Xeon).", "rev-vdW-DF2 single point, with a search for lower electronic states, 2 runs (180 to 193 atoms): 113 to 228 s each on 16 vCPUs (Intel Xeon).", "optB88-vdW single point, with a search for lower electronic states, 2 runs (180 to 193 atoms): 222 to 251 s each on 16 vCPUs (Intel Xeon).", "HSE06-D3(BJ) single point, with a search for lower electronic states, 2 runs (180 to 193 atoms): 706 to 1,222 s each on 16 vCPUs (Intel Xeon).", "rev-vdW-DF2 single points on 4 structures in the DFT code, with a search for lower electronic states (193 atoms): 2,892 s on 16 vCPUs (Intel Xeon).", "optB88-vdW single points on 4 structures in the DFT code, with a search for lower electronic states (193 atoms): 1,020 s on 16 vCPUs (Intel Xeon).", "HSE06-D3(BJ) single points on 4 structures in the DFT code, with a search for lower electronic states (193 atoms): 2,564 s on 16 vCPUs (Intel Xeon).", "r²SCAN+rVV10 force constants by finite differences in the DFT code, 6 runs (180 to 193 atoms): 252 to 4,758 s each on 16 vCPUs (AMD EPYC, Intel Xeon).", "r²SCAN+rVV10 force constants by finite differences in the DFT code, 2 runs (2 to 13 atoms): 108 to 432 s each on 8 vCPUs (AMD EPYC, Intel Xeon).", "ωB97M-V single point, with a search for lower electronic states, 2 runs (180 to 193 atoms): 1,048 to 1,818 s each on 16 vCPUs (AMD EPYC).", "ωB97M-V single point of a molecule in the DFT code, with a search for lower electronic states (13 atoms): 17 s on one H200."]}